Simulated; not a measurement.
{"material": "amorphous In₅₂Si₂₈W₂₀ oxide", "nominal_atomic_percent": {"In": 17.69, "O": 65.99, "Si": 9.52, "W": 6.8}, "how_its_cells_were_made": "The learned potential PET-MAD-S 1.6 cooled 6 melts of about 102 atoms (starting temperature 3500 to 4100 K) at 76 to 91 K/ps, with its pressure corrected to DFT's, to 45% of their starting temperature, and then to 300 K in a few ps. VASP, in r²SCAN+rVV10 without spin, then relaxed each glass's atoms and volume at 0 K. Springs kept the hot anions from pairing. So fast a quench leaves more disorder than a real glass has, and the composition may really crystallise or unmix.", "cell": "Number 3 of 5. One cell's values scatter about the glass's.", "atoms_in_the_cell": {"In": 18, "O": 68, "Si": 10, "W": 7}, "structure": {"method": "A learned potential's quench, last relaxed in r²SCAN+rVV10 by our DFT code.", "cubic_cell_side_angstrom": 11.194, "positions_angstrom": {"In": [[1.52, 3.12, 8.23], [6.2, 8.63, 10.12], [8.24, 10.04, 1.6], [0.22, 11.09, 3.53], [10.46, 2.5, 5.3], [6.11, 7.88, 6.1], [10.78, 10.79, 7.36], [3.14, 4.69, 1.75], [2.73, 10.93, 8.12], [5.77, 0.69, 7.04], [3.06, 10.47, 5.01], [1.86, 6.1, 9.86], [3.92, 0.99, 2.39], [7.13, 2.43, 0.38], [0.14, 1.26, 10.34], [1.95, 7.63, 6.31], [5.42, 7.81, 2.24], [5.42, 5.28, 10.18]], "O": [[8.15, 9.61, 9.67], [6.39, 9.07, 0.93], [7.29, 11.03, 3.4], [4.67, 10.63, 3.58], [4.01, 3.53, 5.27], [10.46, 6.55, 6.33], [9.22, 5.11, 10.13], [8.67, 5.03, 7.58], [7.94, 7.04, 5.98], [6.21, 10.19, 5.84], [9.69, 0.46, 9.24], [4.74, 5.74, 2.78], [5.94, 1.74, 2.08], [1.04, 0.9, 8.36], [10.54, 2.27, 0.68], [2.55, 5.67, 5.71], [9.64, 6.08, 3.75], [8.9, 6.3, 1.27], [8.39, 2.31, 2.14], [2.22, 0.4, 3.49], [3.44, 5.26, 10.97], [3.43, 8.31, 1.86], [8.04, 2.79, 9.53], [0.78, 9.15, 2.5], [1.06, 10.7, 11.18], [1.77, 6.24, 2.26], [7.05, 4.52, 0.42], [5.75, 5.36, 8.07], [7.03, 6.7, 10.55], [6.12, 2.86, 7.03], [8.98, 9.85, 7.1], [4.1, 1.2, 8.97], [3.8, 0.42, 6.5], [7.8, 0.44, 0.01], [5.61, 5.57, 5.37], [8.68, 8.44, 2.85], [4.62, 7.27, 9.65], [6.71, 8.55, 8.03], [4.19, 7.85, 6.88], [9.76, 2.74, 7.24], [1.07, 5.1, 8.34], [9.84, 9.14, 0.33], [5.3, 3.04, 10.45], [10.88, 0.4, 5.45], [1.12, 7.62, 11.09], [2.12, 2.46, 10.23], [10.9, 3.18, 9.48], [0.04, 9.32, 9.01], [5.82, 1.44, 4.88], [4.02, 0.41, 0.32], [2.93, 8.39, 4.43], [10.9, 2.1, 3.3], [6.95, 0.47, 8.66], [4.07, 9.6, 8.96], [3.5, 2.72, 1.28], [1.45, 2.72, 6.13], [6.51, 3.8, 3.66], [2.29, 7.61, 8.43], [0.77, 7.23, 4.49], [2.18, 3.75, 3.36], [6.04, 8.57, 4.03], [0.2, 4.55, 4.93], [7.09, 6.33, 3.15], [3.62, 3.79, 7.83], [1.65, 9.74, 6.57], [9.87, 0.11, 2.14], [8.43, 2.17, 4.73], [9.11, 7.5, 8.35]], "Si": [[8.14, 5.68, 11.19], [8.15, 0.1, 9.63], [5.98, 5.3, 3.79], [9.92, 1.77, 2.05], [9.0, 6.53, 7.05], [10.84, 6.08, 4.81], [3.85, 8.08, 8.47], [6.12, 10.21, 4.22], [8.31, 8.9, 8.17], [8.63, 6.87, 2.77]], "W": [[2.25, 4.03, 5.1], [0.23, 9.16, 10.76], [7.0, 1.98, 3.69], [2.0, 7.9, 2.89], [5.05, 4.23, 6.86], [3.84, 1.93, 10.59], [9.33, 3.71, 8.76]]}}, "density": {"method": "The volume that VASP's r²SCAN+rVV10 gave after the learned potential's quench.", "known_error": "It was 4% from the measured density (root mean square) in 45 oxide glasses and dense films.", "g_per_cm3": 5.59}, "thermal_conductivity": {"method": "Calculated by the harmonic theory of Allen and Feldman, in r²SCAN+rVV10 without spin, by our plane-wave PAW DFT code. That relaxed the cell's atoms again at its volume, to 0.003 eV/Å, and found its force constants by perturbation theory, at 500 eV and Γ. They were interpolated to 4×4×4 wavevectors, with the long-ranged forces of the Born charges. A mode's diffusivity sums its couplings to the others by the heat flux, and we gave that sum's delta function a Gaussian's standard deviation of 1.1 meV, which is four spacings of the lower half of the modes. The modes have Bose–Einstein statistics, and the structure is frozen at every temperature. Anharmonicity, the long free paths of sound waves, any electrons' heat and a film's interfaces are left out.", "known_error": "It usually reads low, and it failed its check on films. For about 55 bulk oxide glasses at room temperature, it gave a median 0.8 of the measured value, and 0.65 to 1.1 for eight in ten. About a quarter of those were measured as diffusivities, which we multiplied by our own heat capacities. For 19 oxide and nitride films the median was 0.8 too, but that range was 0.5 to 1.6, and it predicted the changes between one laboratory's films no better than assuming none. In–Zn and In–Ga–Zn oxides read 0.45 to 0.75, and no oxide of Hf or Zr could be checked. Other temperatures are nearly unchecked, and the cold values can be much lower still, as Si₃N₄'s was at 100 K.", "at_300_k_w_per_m_k": 0.563, "along_x_y_and_z_at_300_k_w_per_m_k": [0.543, 0.564, 0.583], "by_temperature_w_per_m_k": {"100 K": 0.334, "150 K": 0.429, "200 K": 0.491, "250 K": 0.533, "300 K": 0.563, "400 K": 0.603, "500 K": 0.627, "600 K": 0.641}}, "dielectric_response": {"method": "Perturbation theory in r²SCAN+rVV10 by our DFT code, on a shifted 2×2×2 mesh, with the ions' part from the harmonic modes at Γ. One soft mode can dominate that part in a cell.", "known_error": "These weren't themselves checked against measurements. In 356 oxide cells both constants were a median 2% above those of a method in VASP, whose static constant erred by about 25% against measured oxides. That one was 1.6 to 1.8 times too high for five of nine films with much La or Zr, and only 0.4 to 0.6 of the four highest measured constants, those of Nb₂O₅, SrTa₂O₆, LaLuO₃ and a bismuth borate.", "electronic_dielectric_constant": 3.54, "static_dielectric_constant": 11.1, "mean_born_charges_e": {"In": 3.39, "O": -1.93, "Si": 3.41, "W": 5.11}}, "notes_on_the_results": {"remarks": ["One melt gave no relaxation. The relaxation stalled."]}, "run_times": ["r²SCAN+rVV10 relaxation, perturbation theory with a field and Allen–Feldman sums in our DFT code (103 atoms): 685 s on 16 vCPUs (AMD EPYC)."]}